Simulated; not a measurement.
{"series": "Co on Si's site in Si, at each charge, as a scatterer of heat", "what_changes": "the charge", "about": "These values are gathered from the members' own records, and the series may have further members that aren't given here. A pair of members is compared in the methods that have both. The methods disagree on it if two put it in opposite orders, each by more than any stated margin, and it's otherwise too close to tell if one is within that margin. Signs are counted likewise. A percentage is null where the mean size is within the margin. Agreement between methods doesn't show that they're right.", "quantities": [{"quantity": "the thermal resistivity that 1e20 defects per cm³ add at 300 K, in m K/kW", "methods_and_checks": ["Each value is from VASP's force constants in that method, our T-matrix for one defect, and phono3py's Boltzmann equation, with our own sum over the three lowest branches. HSE06 and PBEsol take part of their force constants from r²SCAN, so the three aren't independent. Scattering by free carriers is left out, and for dopants that give them the measured added resistivity is typically four times r²SCAN's. For other impurities r²SCAN's is typically off by a factor of 1.6, either way. Both missed our pass mark of 1.5. Defects nearly always lower the conductivity, so the tally of signs says little here."], "members": [{"member": "a charge of +1", "r²SCAN": 5.27, "HSE06": 5.05, "PBEsol": 6.04}, {"member": "a charge of 0", "note": "It's rough in every method, for a reason that its own record gives.", "r²SCAN": 18.5, "HSE06": 17.4, "PBEsol": 18.6}], "agreement": {"all methods": {"on_each_member's_sign": {"agree": 2, "disagree": 0}, "on_each_pair's_order": {"agree": 1, "disagree": 0}}, "HSE06 against r²SCAN": {"on_each_member's_sign": {"agree": 2, "disagree": 0}, "on_each_pair's_order": {"agree": 1, "disagree": 0}, "mean_difference": -0.66, "mean_absolute_difference_as_percent_of_the_mean_size": 5.6, "mean_absolute_difference_in_changes_between_members_as_percent_of_their_mean_size": 6.7}, "PBEsol against r²SCAN": {"on_each_member's_sign": {"agree": 2, "disagree": 0}, "on_each_pair's_order": {"agree": 1, "disagree": 0}, "mean_difference": 0.435, "mean_absolute_difference_as_percent_of_the_mean_size": 3.7, "mean_absolute_difference_in_changes_between_members_as_percent_of_their_mean_size": 5.1}}}, {"quantity": "the fall in the conductivity, as a mean over directions, at 300 K with 1e20 defects per cm³, in per cent", "methods_and_checks": ["Each value is from VASP's force constants in that method, our T-matrix for one defect, and phono3py's Boltzmann equation, with our own sum over the three lowest branches. HSE06 and PBEsol take part of their force constants from r²SCAN, so the three aren't independent. Scattering by free carriers is left out, and for dopants that give them the measured added resistivity is typically four times r²SCAN's. For other impurities r²SCAN's is typically off by a factor of 1.6, either way. Both missed our pass mark of 1.5. Defects nearly always lower the conductivity, so the tally of signs says little here."], "members": [{"member": "a charge of +1", "r²SCAN": 45.6, "HSE06": 45.8, "PBEsol": 43.5}, {"member": "a charge of 0", "note": "It's rough in every method, for a reason that its own record gives.", "r²SCAN": 74.6, "HSE06": 74.4, "PBEsol": 70.3}], "agreement": {"margin": 1.0, "all methods": {"on_each_member's_sign": {"agree": 2, "disagree": 0}, "on_each_pair's_order": {"agree": 1, "disagree": 0}}, "HSE06 against r²SCAN": {"on_each_member's_sign": {"agree": 2, "disagree": 0}, "on_each_pair's_order": {"agree": 1, "disagree": 0}, "mean_difference": 0.0, "mean_absolute_difference_as_percent_of_the_mean_size": 0.3, "mean_absolute_difference_in_changes_between_members_as_percent_of_their_mean_size": 1.4}, "PBEsol against r²SCAN": {"on_each_member's_sign": {"agree": 2, "disagree": 0}, "on_each_pair's_order": {"agree": 1, "disagree": 0}, "mean_difference": -3.2, "mean_absolute_difference_as_percent_of_the_mean_size": 5.3, "mean_absolute_difference_in_changes_between_members_as_percent_of_their_mean_size": 7.6}}}, {"quantity": "the guest's mean stiffness against being moved alone, as a change in per cent from that of the atom that it replaces", "methods_and_checks": ["Each value is from VASP's force constants in that method, our T-matrix for one defect, and phono3py's Boltzmann equation, with our own sum over the three lowest branches. HSE06 and PBEsol take part of their force constants from r²SCAN, so the three aren't independent. Scattering by free carriers is left out, and for dopants that give them the measured added resistivity is typically four times r²SCAN's. For other impurities r²SCAN's is typically off by a factor of 1.6, either way. Both missed our pass mark of 1.5."], "members": [{"member": "a charge of +1", "r²SCAN": -4.0, "HSE06": -11.0, "PBEsol": 2.0}, {"member": "a charge of 0", "note": "It's rough in every method, for a reason that its own record gives.", "r²SCAN": -6.0, "HSE06": -27.0, "PBEsol": 4.0}], "agreement": {"margin": 2.0, "all methods": {"on_each_member's_sign": {"agree": 0, "disagree": 1, "too_close_to_tell": 1}, "on_each_pair's_order": {"agree": 0, "disagree": 0, "too_close_to_tell": 1}}, "HSE06 against r²SCAN": {"on_each_member's_sign": {"agree": 2, "disagree": 0}, "on_each_pair's_order": {"agree": 0, "disagree": 0, "too_close_to_tell": 1}, "mean_difference": -14.0, "mean_absolute_difference_as_percent_of_the_mean_size": 280.0, "mean_absolute_difference_in_changes_between_members_as_percent_of_their_mean_size": null}, "PBEsol against r²SCAN": {"on_each_member's_sign": {"agree": 0, "disagree": 1, "too_close_to_tell": 1}, "on_each_pair's_order": {"agree": 0, "disagree": 0, "too_close_to_tell": 1}, "mean_difference": 8.0, "mean_absolute_difference_as_percent_of_the_mean_size": 160.0, "mean_absolute_difference_in_changes_between_members_as_percent_of_their_mean_size": null}}}]}